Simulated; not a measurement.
{"formula": "Rb2SeCl6", "space_group": "Fm-3m", "property": "orbital make-up of the electronic states", "method": {"name": "r²SCAN+rVV10, with Löwdin's projections of the states", "program": "our DFT code", "known_error": "In our tests on 61 crystals, our DFT code and VASP agreed within 0.05 eV on a centre and 1 point on a share nine times in ten, but another choice of orbitals often changes a share by 10 to 60% of itself, and typically moves a centre by 0.1 eV, or by 0.3 for an early metal's d and 0.7 for a metal's p."}, "notes": ["Our DFT code projects the states on free atoms' orbitals, made orthogonal by Löwdin's method, and our own script averages over energy, so counts and shares are approximate.", "A shell's centre is the mean energy of the middle 80% of its filled states, over all its element's atoms, and its marks are the means around their 10% and 90% points. Its count includes its share of the bonds, so a formally empty shell has one too.", "Energies are from the valence-band top, and states are counted down to −17 eV. A shell may have gaps between its marks, so its centre is a mean and needn't be a level. Weight in a distant band can pull a mark far out, and the centre too.", "The shares of the highest filled and the lowest empty state are means over any states that are degenerate with them. Those within 0.3 eV can differ, since a flatter band nearby can outweigh that state.", "The rest of the states lies in shells that aren't named, such as most elements' outer s, or in no orbital, as between the atoms. Most metals' empty p shells aren't projected on, so their neighbours' counts and shares take in part of that weight.", "These states are calculated without spin–orbit coupling, which would split Rb 4p and Se 4p.", "The remaining notes are on the crystal's structure and ground state.", "The gap of a halide in r²SCAN+rVV10 is typically 25 to 35% too narrow, by our tests."], "structure": {"cell": {"a": 9.92}, "sites": [["Rb", "8c", 0.25, 0.25, 0.25], ["Se", "4a", 0, 0, 0], ["Cl", "24e", 0.2432, 0, 0]], "relaxed_in": "r²SCAN+rVV10", "starting_structure": "a measured one from the Crystallography Open Database"}, "values": {"filled_shells": {"Rb 4p": {"electrons_per_atom": 6.0, "centre_eV": -8.81, "lower_mark_eV": -8.9, "upper_mark_eV": -8.8}, "Se 4p": {"electrons_per_atom": 3.0, "centre_eV": null, "lower_mark_eV": null, "upper_mark_eV": -4.7}, "Cl 3p": {"electrons_per_atom": 5.4, "centre_eV": -1.63, "lower_mark_eV": -4.0, "upper_mark_eV": -0.6}}, "shares_within_0.3_eV_of_the_valence_band_top_percent": {"Cl 3p": 85, "the rest": 14}, "shares_within_0.3_eV_of_the_conduction_band_bottom_percent": {"Se 4p": 49, "Cl 3p": 42, "the rest": 9}, "shares_of_the_highest_filled_state_percent": {"Cl 3p": 86, "the rest": 14}, "shares_of_the_lowest_empty_state_percent": {"Se 4p": 51, "Cl 3p": 40, "the rest": 10}}, "ground_state": {"method": "r²SCAN+rVV10", "program": "our DFT code", "energy_above_hull_meV_per_atom": 0, "magnetic_order": "none"}, "notes_on_the_results": {"notes": ["Part of Se 4p lies far down, among the s bands, which pull its lower mark down to −14.3 eV, and can pull its centre too, which comes out at −5.85 eV, so neither is given as a value.", "The highest energy at which Rb 4p holds most of the states is −8.70 eV, and the next band begins 3.35 eV above that."]}, "run_times": {"this_property": ["Our DFT code, r²SCAN+rVV10 single point with density of states (9 atoms, 5×5×5 k-mesh, 10×10×10 k-mesh for the density of states): 7 s on 16 vCPUs (AMD EPYC)."]}}